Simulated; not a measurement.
{"formula": "FrNiCoF6", "space_group": "Imma", "property": "lattice thermal conductivity", "of": {"temperature_K": 600}, "method": {"name": "the phonons' Boltzmann equation with three-phonon, four-phonon and isotope scattering but none by spins, and wave-like tunnelling between branches, on forces from r²SCAN+U", "program": "The DFT code, phono3py 4.13 and FourPhonon 1.3, with our own scripts for the force constants", "known_error": "In our tests near 300 K, some in PBEsol, crystals that were too anharmonic for this method or had imaginary modes came out at 0.3 to 4 times the measured value."}, "notes": ["The crystal is taken as perfectly ordered, and any mixing of its elements on one kind of site, as in a solid solution, would usually lower the conductivity, and greatly if their masses differ widely.", "The forces are those of the ferrimagnetic state that was calculated, at 0 K. Heat that the spins carry is left out, and so is their scattering of phonons. That scattering would lower the lattice's part, above all where the spins are disordered. In our test at 300 K, MnF₂, MnO and MnTe, and NiO and Fe₂O₃ with a U, came out at 0.7 to 1.4 times their measured conductivities, but Cr₂O₃ at 3.4 times.", "An element's sites are numbered in the order in which the structure lists them.", "Fr is taken as one isotope, and the defects that radioactive decay leaves in a real crystal, which lower its conductivity, are left out.", "Wavevectors q are in the reciprocal axes of the conventional cell.", "The vibrations are calculated without spin–orbit coupling, which can shift them with such heavy atoms.", "The remaining notes are on the crystal's structure and ground state.", "Nearly all the compounds of Fr from which the hull is built are copies of like elements' compounds, so a missing competing phase is likelier than usual.", "In our tests on five chlorides and bromides, the gap in r²SCAN with a U was up to 1.5 eV too narrow. We have tested no fluoride, whose gap may be several eV too narrow.", "r²SCAN+U can choose the wrong magnetic order, or give one to a crystal that really has none."], "caution": "Some of these results are doubtful; see the notes after them.", "values": {"conductivity_W_per_m_K": null}, "structure": {"cell": {"a": 7.336, "b": 7.313, "c": 10.282}, "sites": [["Fr", "4e", 0, 0.25, 0.6295], ["Ni", "4a", 0, 0, 0], ["Co", "4c", 0.25, 0.25, 0.25], ["F", "4e", 0, 0.25, 0.3183], ["F", "4e", 0, 0.25, 0.9296], ["F", "16j", 0.1956, 0.0619, 0.1292]], "relaxed_in": "r²SCAN+U (U = 2.4 eV on Ni and 2.3 eV on Co)", "starting_structure": "a guess, made by putting other elements into another crystal's structure, with its cell estimated from like compounds, by learned potentials and a fit to DFT's volumes"}, "ground_state": {"method": "r²SCAN+U", "program": "dft", "energy_above_hull_meV_per_atom": 0, "magnetic_order": "ferrimagnetic"}, "notes_on_the_results": {"notes": ["The conductivity isn't settled, since in displacements as large as thermal motion's at 600 K the cubic forces are 31.8% of the harmonic ones, and we trust force constants of the lattice at rest only up to 30%. The fitted force constants give no imaginary phonon.", "Its phonons' widths are on average 10.3% of their frequencies, where we trust this perturbation theory only up to 8%. Without four-phonon scattering, whose calculated rates are unsure once they are so high, the mean width would be 6.8%. The solution itself came to 1.05 W/(m K), as a mean over directions. That and the figures below may be far off, and count as no values. In our tests, crystals that were too anharmonic mostly came out at 0.4 to 0.9 times their measured conductivities, but CuI at 4 times. The force constants were fitted to the forces in 76 randomly displaced supercells, with Born charges found by perturbation theory with PBEsol+U, on the crystal as relaxed in that, with a U of 3.32 eV on Co and 6.2 eV on Ni.", "By direction, the solution came to 1.01 W/(m K) along a, 1.09 along b and 1.05 along c.", "The heat capacity is 2.60 MJ/(m³ K). In displacements as large as classical thermal motion's, the cubic forces are 32% of the harmonic ones. The strongest bonds set that figure, which says little of a loosely held atom. Over all the modes, most of which carry little heat, the phonons' widths are on average 10.3% of their frequencies, and would be 6.8% without four-phonon scattering. Four-phonon collisions make 29% of the scattering of those that carry the heat.", "Half of the heat is carried by phonons below 86 cm⁻¹, and nine tenths below 329, in a spectrum that reaches 590. Half is carried by free paths of over 0.83 nm, in modes that hold 6.8% of the heat capacity. Half is carried by phonons that are faster than 1.7 km/s, and half by those that live longer than 0.50 ps. These medians follow whichever modes still carry the heat, so more scattering can raise them.", "By frequency, in steps of 50 cm⁻¹ from zero, the shares of the heat are 35, 20, 11, 7, 7, 7, 4, 2, 1 and 3%, with 2% above 500. By branch, counted from the lowest at each wavevector, the first 6 carry 10, 10, 11, 0, 0 and 2%, and the other 48 together 67%.", "These are the 8 modes with the largest shares of the heat on this mesh of 350 wavevectors, each with its number of equivalent wavevectors, its frequency, speed and lifetime, and their joint share: branch 3 at q = (0, 0, 1/5), ×2, 26 cm⁻¹, 3.4 km/s, 10 ps, 3.5%; branch 3 at q = (0, 1/7, 0), ×2, 27 cm⁻¹, 3.5 km/s, 9.5 ps, 3.3%; branch 1 at q = (0, 1/7, 0), ×2, 13 cm⁻¹, 1.9 km/s, 22 ps, 2.3%; branch 1 at q = (0, 0, 1/5), ×2, 14 cm⁻¹, 1.9 km/s, 20 ps, 2.0%; branch 2 at q = (0, 1/7, 1/5), ×4, 21 cm⁻¹, 1.9 km/s, 10.0 ps, 1.9%; branch 3 at q = (0, 1/7, 1/5), ×4, 33 cm⁻¹, 2.3 km/s, 6.1 ps, 1.8%; branch 2 at q = (0, 0, 1/5), ×2, 15 cm⁻¹, 2.0 km/s, 14 ps, 1.6%; branch 1 at q = (1/5, 0, 0), ×2, 20 cm⁻¹, 1.8 km/s, 8.7 ps, 1.2%. The modes nearest Γ also stand for the longer waves that the mesh misses, so their shares, and those of the lowest frequencies, depend on the mesh. The four-phonon rates are sampled at random, so the lifetime and share of a mode that is scattered mostly that way can be far off.", "It would be 23% higher without four-phonon scattering, the same with one isotope of each element, and 1% lower by relaxation times, which treat every collision as resisting the flow. Tunnelling between modes gives 57% of it, or 0.59 W/(m K), which is left out of the shares of the heat above. Our own correction for the longest sound waves, which phono3py's mesh samples poorly, gives 4% of the conductivity. In grains of 100 nm, whose walls scatter every phonon, it is 1.02 W/(m K), or 97% as much. That includes 0.59 W/(m K) of tunnelling, which was calculated again with the walls' scattering added to the modes' widths. Of the heat in those grains, tunnelling aside, half is carried below 95 cm⁻¹ and nine tenths below 337, and the lowest three branches carry 27%. With tunnelling, the conductivity within such a grain is 1.00 W/(m K) along a, 1.06 along b and 1.01 along c. Tunnelling isn't calculated again for the mean values without four-phonon scattering and with one isotope of each element, but is held at 0.59 W/(m K).", "By the fitted force constants, the lowest optical mode at Γ is 41 cm⁻¹, moving the atoms mostly along a, with 99% of its kinetic energy on Fr; and the lowest mode of the waves that double the cell, at q = (1/2, 1/2, 0), is 24 cm⁻¹, with 48% of its kinetic energy on F (29% on F3) and 37% on Fr. Under 40 cm⁻¹ the fit can be off by tens of cm⁻¹, and can hide a weak instability. A mode can be low because its atoms are heavy, so these shares needn't show which atom is held most loosely.", "At 600 K its phonons are strongly damped. Heat then also shifts their frequencies, which is left out, and can change the value by a third or more.", "In its harmonic spectrum, by frozen waves, a mode at Γ or on the zone's boundary is too soft, beside the calculation's noise, to be sure of its frequency or that it's real."]}, "run_times": {"this_property": ["Drawing of randomly displaced supercells: 2 s on 4 vCPUs (AMD EPYC).", "r²SCAN+U single point, 59 runs (spin-polarised): from 2.6 min (54 atoms, 9 k-points) to 52 min (90 atoms, 12 k-points) on 16 vCPUs, summing to 17 h.", "r²SCAN+U single point, 23 runs (spin-polarised): from 18 min (90 atoms, 6 k-points) to 62 min (72 atoms, 12 k-points) on 32 vCPUs, summing to 12 h.", "r²SCAN+U single point, with its SCF unconverged, 22 runs (spin-polarised): from 14 min (72 atoms, 9 k-points) to 55 min (90 atoms, 2×2×2 k-mesh) on 16 vCPUs (Intel Xeon), summing to 12 h.", "PBEsol+U single point, 5 runs (18 atoms, spin-polarised): from 28 s (3×3×3 k-mesh, light settings) to 2.0 min (5×5×5 k-mesh) on 4 vCPUs (Intel Xeon), summing to 5.1 min.", "PBEsol+U search for the lowest filling of the orbitals, 2 runs (18 atoms, 2×2×2 k-mesh, spin-polarised, light settings): 22 s to 7.5 min each on 4 vCPUs (Intel Xeon).", "PBEsol+U relaxation (18 atoms, 45 k-points, spin-polarised, 4 steps): 49 s on 16 vCPUs (Intel Xeon).", "PBEsol+U single point with band energies, 2 runs (18 atoms, 5×5×5 k-mesh, spin-polarised): 20 s (bands at 55 k-points) and 38 s (bands at 14 k-points) on 16 vCPUs.", "PBEsol+U DFPT permittivity and Born charges with their ground state (18 atoms, 72 k-points, 192-point k-mesh for the field's response in a reduced basis, spin-polarised): 7.8 min on 16 vCPUs (Intel Xeon).", "phono3py and FourPhonon, phonon Boltzmann transport with three-phonon scattering and randomly sampled four-phonon processes, after a fit of force constants to given forces (18 atoms, 350 three-phonon q-points): 2.6 min on 16 vCPUs (AMD EPYC).", "Together these used 861 vCPU-hours."]}}